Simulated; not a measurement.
{"formula": "Sc3Rh4Sn", "space_group": "R-3m", "property": "optical response and colour of a metal", "method": {"name": "r²SCAN", "program": "dft", "known_error": "In our tests on 21 metals, its reflectance near 633 nm missed the measured one by 4 percentage points in the median, but by 19 to 28 in copper, TiN and AuAl₂, and in an earlier test by 38 in VN."}, "notes": ["The spectrum is that of independent particles, without local fields or spin–orbit coupling. The free electrons' damping isn't calculated, but taken as 0.1 eV. The transitions between bands are smeared by 0.1 eV, and their lifetimes, which would smooth peaks and dips, are left out.", "A reflectance is a flat surface's at normal incidence, and the colour is that of its mirror reflection in daylight. They and ε are means over polarisations. The film is free-standing and has that mean ε, and the sunlight is AM1.5G. The sphere is far smaller than the wavelength, and a value for a range is a mean over photon energy. The dip is the lowest clear local minimum from 390 to 750 nm, and its place is only rough.", "The lowest plasmon is taken as the first energy at which ε₁ rises through zero with an ε₂ under 2, or under 5 if that zero is sharp. The strongest peak of energy loss can lie far higher. Over 8 eV ε₁ often grazes zero, so the plasmon can be many eV wide, and another zero could have counted. Its energy hasn't been tested against measurement."], "values": {"unscreened_plasma_energy_of_free_electrons_eV": 3.59, "polarisation_of_plasmon_and_onset": "none, as they are those of the mean ε", "lowest_plasmon_eV": 12.68, "interband_onset_eV": null, "reflectance_percent": {"450 nm": 35, "550 nm": 40, "633 nm": 45, "650 nm": 46}, "permittivity_at_633_nm": {"ε1": 0.87, "ε2": 13}, "dip_in_reflectance": {"wavelength_nm": 420, "reflectance_percent": 33}, "interband_ε2": {"0.5 eV": 35, "0.75 eV": 38, "1 eV": 49, "1.25 eV": 27, "1.5 eV": 19, "2 eV": 13, "3 eV": 8.6, "5 eV": 14}, "colour_CIELAB": {"L*": 70, "a*": 2, "b*": 7, "C*": 7}, "sunlight_absorbed_by_an_opaque_piece_percent": 48, "daylight_through_a_10_nm_film_percent": 37, "width_of_hyperbolic_range_eV": 0.0, "absorption_of_a_small_sphere_in_water_um2_per_um3": {"400 to 700 nm": 16, "700 to 1350 nm": 6.4}, "mean_interband_ε2_from_800_to_2500_nm": 34}, "structure": {"cell": {"a": 4.53, "c": 22.257}, "sites": [["Sc", "3a", 0, 0, 0], ["Sc", "6c", 0, 0, 0.2482], ["Rh", "6c", 0, 0, 0.1232], ["Rh", "6c", 0, 0, 0.3744], ["Sn", "3b", 0, 0, 0.5]], "relaxed_in": "r²SCAN", "starting_structure": "a calculated one from the Alexandria database"}, "ground_state": {"method": "r²SCAN", "program": "dft", "energy_above_hull_meV_per_atom": 17, "magnetic_order": "none"}, "notes_on_the_results": {"notes": ["The free electrons' plasma energy is 3.59 eV (3.5 across c and 3.7 along c). The mean ε₁ first rises through zero at 0.63 eV, but with an ε₂ of 39 that is too damped to count as a plasmon. The lowest zero that is sharp, or has little loss, is the plasmon at 12.68 eV.", "Up to 8 eV, the mean ε₂ of the transitions between bands has local peaks of 48 at 1.0 eV and 18 at 3.9 eV. It is already over 1 at 0.3 eV, the lowest energy that is looked at, so no onset is given. A clear window, in which it stays under 1 just above the plasmon, is looked for only where the plasmon lies under 5 eV.", "Between 0.5 and 5 eV, a small sphere of it in water absorbs with its most prominent peak at 2.70 eV, where its cross-section for each volume is 19 μm² per μm³ and ε is 2.6 + 9.9i for the polarisation that absorbs most. By 5 eV that cross-section has risen further, to 37. The sphere's plasmon needs ε₁ near −3.5 and a small ε₂.", "From 1.78 eV to 1.92 eV, ε₁ is negative for one polarisation and positive for another. But to count as hyperbolic it has to be larger in size than ε₂ in both, and no such range is 0.05 eV wide. Within that stretch it comes nearest at 1.83 eV, where ε is −1.3 + 13i across c and 1.2 + 13i along c."]}, "run_times": {"this_property": ["r²SCAN single point with independent-particle optics (8 atoms, 500 k-points, 134 bands, k·p interpolation between the k-points): 74 s on 4 vCPUs (AMD EPYC)."]}}